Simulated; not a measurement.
{"formula": "NaLiS", "space_group": "P4/nmm", "property": "elastic stiffness", "method": {"name": "r²SCAN, from the stresses under strains of about 1% with the atoms relaxed, at 0 K", "program": "dft", "known_error": "In our tests of r²SCAN on semiconductors and insulators without moments, the bulk modulus was typically 6% from the measured one (167 crystals), and the shear modulus 4%, mostly too high (57)."}, "notes": ["The constants are the independent ones, in Voigt's notation, with x along a and y in the plane of a and b.", "The first three moduli are a polycrystal's, as Hill's means of Reuss's and Voigt's bounds, and they give the sound speeds and the Debye temperature. The hydrostatic bulk modulus is a single crystal's, in the limit of zero pressure. The minimum conductivity is Cahill's estimate of what vibrations alone would carry in the same solid fully disordered, at high temperature, and isn't the crystal's.", "An elastically stable crystal can still have unstable vibrations.", "The remaining notes are on the crystal's structure and ground state.", "The gap in r²SCAN is typically 20 to 30% too narrow, by our tests."], "structure": {"origin_choice": 2, "cell": {"a": 4.011, "c": 6.495}, "sites": [["Na", "2c", 0.25, 0.25, 0.3509], ["Li", "2a", 0.75, 0.25, 0], ["S", "2c", 0.25, 0.25, 0.783]], "relaxed_in": "r²SCAN", "starting_structure": "a calculated one from the Materials Project"}, "values": {"bulk_modulus_GPa": 38.1, "shear_modulus_GPa": 26.3, "young_modulus_GPa": 64.2, "poisson_ratio": 0.22, "elastically_stable": true, "elastic_constants_GPa": {"C11": 82.7, "C12": 6.4, "C13": 24.4, "C33": 67.7, "C44": 26.3, "C66": 22.6}, "density_g_per_cm3": 1.97, "hydrostatic_bulk_modulus_GPa": 38.1, "bulk_modulus_bounds_GPa": [38.1, 38.1], "shear_modulus_bounds_GPa": [25.8, 26.9], "universal_anisotropy_index": 0.22, "bulk_over_shear_modulus": 1.45, "young_moduli_along_x_y_z_GPa": [73.8, 73.8, 54.3], "linear_compressibilities_along_x_y_z_per_TPa": [8.94, 8.94, 8.32], "longitudinal_sound_speed_km_per_s": 6.1, "transverse_sound_speed_km_per_s": 3.66, "mean_sound_speed_km_per_s": 4.05, "debye_temperature_K": 465, "minimum_lattice_thermal_conductivity_W_per_m_K": 1.1}, "ground_state": {"method": "r²SCAN", "program": "dft", "energy_above_hull_meV_per_atom": 0, "magnetic_order": "none"}, "run_times": {"this_property": ["r²SCAN relaxation in a fixed cell for the elastic constants, 4 runs (6 atoms, 245 k-points): from 4 s (4 steps) to 10 s (3 steps) on 4 vCPUs, summing to 29 s."]}}